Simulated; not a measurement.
{"material": "amorphous SiO₂/largely crystalline HfO₂ with an oxide layer of 75% Ba and 25% Nb", "family": "dipole layers between amorphous silica and largely crystalline hafnia", "design": {"dopant": "Nb", "codopant": "Ba", "share": 75}, "added_cations_1e14_per_cm2": {"Ba": 5.44, "Nb": 1.81}, "method": "Learned potentials made this structure. NEP89 quenched the two films, and PET-MAD relaxed them, and then, with every mass set to 25 u, melted the middle of the stack at 5000 K, held it at 3200 K for 4.5 ps, cooled it to 1400 K in 9 ps and then to 100 K, and relaxed it. r²SCAN at 500 eV (PAW, Γ point, dipole correction) then relaxed it for up to 12 steps, towards 0.12 eV/Å. Atoms tagged 0 stayed where the potentials put them, and those tagged 2 moved as one body. The undoped stacks' and crystalline oxides' values were calculated beforehand in the DFT code, with the same PAW files. A threshold shift is the vacuum step of a blank, which is the same stack with a layer of HfO₂, less this stack's.", "check_against_measurements": "This method missed its check: for six elements, differences between mean shifts were 0.32 V off, where 0.25 was allowed and predicting no change gives 0.44. That supports a large change's direction, and not its size. The other quantities are unchecked. No measured shift was compared for Ba. No measured shift was compared for Nb.", "limits": "There is no silicon channel, gate metal or fixed charge, and the layer was put at the interface by hand. The potentials have no explicit long-range electrostatics. PET-MAD's energies favour large dipoles more than r²SCAN's do, so it probably exaggerates differences between layers. The slab's free faces can set its gap. The melt's height is fixed by an assumed volume for each oxide, which the added thickness mostly repeats.", "note": "This is one small glass. Its step scatters from glass to glass by 0.6 to 1.2 V, depending on the layer, so only the mean of many is a prediction. A state's shares are as the DFT code divides it among the atoms, and another division would give other shares.", "zero_of_the_shifts": "The blank only adds HfO₂ to HfO₂, which should shift nothing, yet its vacuum step lies 0.26 ± 0.05 V from that of the stack with no layer, for an unknown cause. So the zero of these shifts is unsure by about that much, and those from the blank were mostly more negative than the measured ones.", "threshold_shift_of_all_cells_V": {"mean": -1.18, "standard_error": 0.075, "cells": 127, "mean_from_the_stack_with_no_layer": -0.92}, "r2SCAN": {"vacuum_step_hafnia_less_silica_eV": 0.806, "slab_gap_eV": 3.301, "highest_filled_state_shares": {"O": 0.92, "Si": 0.0, "Hf": 0.04, "Ba": 0.04, "Nb": 0.0}, "lowest_empty_state_shares": {"O": 0.7, "Si": 0.27, "Hf": 0.0, "Ba": 0.02, "Nb": 0.0}, "threshold_shift_V": -1.353, "largest_force_left_eV_per_angstrom": 0.097, "dopants": {"Ba": {"effective_coordination_number": 5.51, "oxygen_bond_angstrom": 2.696, "share_of_its_oxygens_on_Si": 0.48, "share_of_its_oxygens_on_Hf": 0.48}, "Nb": {"effective_coordination_number": 4.63, "oxygen_bond_angstrom": 1.919, "share_of_its_oxygens_on_Si": 0.0, "share_of_its_oxygens_on_Hf": 0.7}}, "Si_O_Si_bridges": 44, "oxygens_on_one_Si": 8, "O_O_bonds": 0}, "structure_from_the_learned_potentials": {"cell_angstrom": [10.5, 10.5, 30.0], "elements": "O O Si Si O O O O O Si O O O Si Si Si O O Si O Si O O Si O Si O Si O O O O O O O Si Si O Si O Si Si Si O O O Si Si O Si O O O O Si O O Si O O O O O O Si O O O O O Si O Hf O O O O Hf Hf Hf O O O O O Hf O Hf O Hf O O O O Hf Hf O O Hf O O O Hf Hf Hf O O O O Hf O O Hf O O Hf Hf O O O O O O O O Hf O Hf O O O O Hf O O O Hf Hf O Hf O O Hf O O Ba O Ba Ba O O Nb Nb O O Ba Ba O O O Ba O O", "tags": "0101110001010011111010110011101101100000001000010100000110111011010100112212122211112121211122221212111212221122211211221221111211121221222112121111111111111111111", "positions_angstrom": [[4.548, 9.423, 6.466], [9.815, 3.447, 9.569], [1.286, 8.733, 9.075], [0.638, 2.556, 9.947], [3.662, 1.477, 13.978], [3.511, 1.165, 11.079], [8.358, 1.677, 8.636], [8.595, 7.397, 7.93], [8.01, 4.345, 7.741], [4.323, 6.629, 10.449], [7.079, 8.586, 5.976], [0.302, 1.498, 11.149], [4.397, 6.359, 8.853], [4.321, 5.8, 7.356], [5.461, 8.619, 12.397], [3.427, 0.63, 12.672], [8.785, 8.547, 10.207], [4.141, 7.123, 17.248], [9.469, 5.765, 11.832], [0.946, 1.65, 8.618], [9.366, 7.285, 9.344], [2.76, 8.645, 8.388], [5.939, 1.304, 9.896], [4.709, 4.259, 12.068], [8.089, 6.135, 5.75], [7.242, 4.876, 6.397], [7.108, 9.079, 12.233], [4.402, 1.969, 9.992], [4.559, 9.933, 12.707], [6.336, 0.711, 5.494], [4.868, 8.085, 10.934], [2.741, 6.277, 10.734], [6.229, 2.314, 7.534], [5.328, 7.657, 13.658], [3.098, 4.476, 12.522], [0.662, 1.818, 7.008], [0.393, 9.435, 6.4], [3.767, 2.085, 8.468], [6.037, 2.273, 5.936], [2.039, 2.406, 6.432], [8.977, 3.139, 8.205], [6.831, 1.205, 8.534], [0.672, 10.462, 11.645], [0.237, 0.528, 6.101], [6.647, 10.227, 7.913], [4.456, 2.57, 5.795], [3.451, 2.866, 7.051], [8.649, 8.688, 11.818], [1.895, 8.942, 5.959], [2.0, 4.984, 11.391], [9.952, 2.892, 6.922], [6.951, 3.549, 5.424], [3.434, 4.455, 7.333], [9.718, 8.455, 5.807], [8.378, 7.651, 6.342], [4.696, 3.39, 10.672], [1.719, 3.685, 10.411], [3.227, 8.516, 6.814], [9.739, 9.865, 12.21], [8.651, 4.654, 12.602], [1.87, 0.004, 12.727], [3.613, 6.975, 6.486], [5.701, 3.767, 13.197], [5.213, 5.67, 11.409], [6.135, 9.835, 6.416], [9.072, 5.968, 10.247], [0.512, 7.299, 9.252], [9.081, 7.257, 12.499], [0.296, 9.447, 8.014], [5.799, 5.492, 6.79], [5.493, 6.194, 17.27], [1.254, 9.554, 10.443], [1.483, 0.138, 23.046], [5.318, 8.892, 22.567], [9.123, 7.134, 20.66], [0.114, 0.142, 24.519], [1.198, 7.106, 20.645], [9.32, 1.887, 24.146], [1.482, 7.138, 23.045], [9.32, 8.886, 24.149], [0.625, 4.762, 18.734], [1.054, 10.324, 16.478], [1.208, 0.155, 20.978], [6.501, 9.007, 18.987], [5.363, 7.141, 24.525], [2.557, 7.391, 18.859], [8.174, 0.137, 24.574], [4.766, 5.438, 20.489], [2.595, 1.888, 22.762], [10.212, 5.297, 20.394], [8.488, 1.116, 14.502], [3.184, 5.463, 19.062], [0.115, 7.141, 24.519], [8.174, 3.638, 24.573], [4.067, 8.886, 24.15], [6.731, 7.138, 23.051], [8.496, 5.326, 19.064], [0.067, 5.394, 22.562], [2.454, 0.238, 19.375], [7.843, 1.888, 22.762], [3.642, 9.17, 18.778], [9.095, 8.606, 18.628], [7.607, 7.168, 19.155], [1.482, 3.638, 23.045], [5.077, 8.982, 20.441], [8.174, 7.137, 24.576], [5.363, 0.14, 24.523], [7.843, 5.389, 22.762], [8.905, 2.015, 18.95], [5.027, 1.928, 20.424], [7.845, 8.887, 22.763], [5.363, 3.64, 24.525], [4.067, 5.387, 24.151], [7.479, 3.586, 17.305], [3.864, 3.61, 20.578], [4.068, 1.887, 24.152], [7.71, 0.171, 19.182], [6.421, 7.149, 20.865], [0.068, 8.892, 22.562], [5.317, 5.393, 22.568], [3.904, 7.316, 20.538], [0.114, 3.639, 24.517], [2.922, 3.639, 24.573], [9.069, 8.656, 15.524], [6.38, 1.765, 18.902], [10.298, 1.934, 20.513], [6.4, 3.69, 20.715], [6.732, 0.137, 23.051], [6.477, 0.18, 20.932], [9.117, 3.61, 20.764], [3.667, 1.796, 18.806], [2.922, 0.138, 24.574], [0.037, 8.813, 17.045], [0.067, 1.893, 22.56], [2.596, 8.888, 22.759], [1.105, 9.097, 18.926], [9.319, 5.388, 24.147], [6.731, 3.638, 23.051], [5.316, 1.893, 22.567], [2.31, 3.618, 19.002], [2.449, 3.47, 16.975], [2.922, 7.138, 24.572], [10.298, 8.763, 20.461], [2.595, 5.388, 22.76], [5.844, 5.588, 18.787], [2.66, 5.422, 15.613], [1.181, 3.577, 20.935], [7.135, 6.016, 14.481], [7.732, 2.306, 12.36], [1.079, 1.788, 18.944], [9.198, 0.05, 20.529], [7.929, 10.202, 15.538], [7.694, 3.534, 19.096], [6.907, 6.985, 17.074], [5.225, 5.086, 16.117], [3.784, 9.268, 15.625], [5.055, 2.487, 16.302], [8.482, 0.255, 17.204], [0.597, 5.499, 12.018], [3.916, 0.188, 20.805], [10.438, 2.161, 16.658], [1.414, 7.37, 17.014], [6.098, 10.262, 15.636]]}, "structure_after_r2SCAN": {"cell_angstrom": [10.5, 10.5, 30.0], "elements": "O O Si Si O O O O O Si O O O Si Si Si O O Si O Si O O Si O Si O Si O O O O O O O Si Si O Si O Si Si Si O O O Si Si O Si O O O O Si O O Si O O O O O O Si O O O O O Si O Hf O O O O Hf Hf Hf O O O O O Hf O Hf O Hf O O O O Hf Hf O O Hf O O O Hf Hf Hf O O O O Hf O O Hf O O Hf Hf O O O O O O O O Hf O Hf O O O O Hf O O O Hf Hf O Hf O O Hf O O Ba O Ba Ba O O Nb Nb O O Ba Ba O O O Ba O O", "tags": "0101110001010011111010110011101101100000001000010100000110111011010100112212122211112121211122221212111212221122211211221221111211121221222112121111111111111111111", "positions_angstrom": [[4.548, 9.423, 6.466], [9.804, 3.433, 9.572], [1.286, 8.733, 9.075], [0.656, 2.57, 9.944], [3.573, 1.728, 13.591], [3.363, 1.14, 10.86], [8.358, 1.677, 8.636], [8.595, 7.397, 7.93], [8.01, 4.345, 7.741], [4.333, 6.676, 10.434], [7.079, 8.586, 5.976], [0.365, 1.522, 11.153], [4.397, 6.359, 8.853], [4.321, 5.8, 7.356], [5.467, 8.725, 12.276], [3.408, 0.678, 12.457], [8.804, 8.571, 10.2], [3.569, 7.344, 16.75], [9.486, 5.808, 11.822], [0.946, 1.65, 8.618], [9.362, 7.3, 9.354], [2.76, 8.645, 8.388], [5.924, 1.293, 9.876], [4.678, 4.279, 12.049], [8.089, 6.135, 5.75], [7.242, 4.876, 6.397], [7.125, 9.157, 12.16], [4.393, 1.967, 9.958], [4.638, 10.11, 12.457], [6.336, 0.711, 5.494], [4.913, 8.136, 10.81], [2.739, 6.355, 10.708], [6.229, 2.314, 7.534], [5.244, 7.777, 13.503], [3.074, 4.512, 12.446], [0.662, 1.818, 7.008], [0.393, 9.435, 6.4], [3.767, 2.085, 8.468], [6.037, 2.273, 5.936], [2.039, 2.406, 6.432], [8.977, 3.139, 8.205], [6.831, 1.205, 8.534], [0.689, 10.471, 11.633], [0.237, 0.528, 6.101], [6.647, 10.227, 7.913], [4.456, 2.57, 5.795], [3.451, 2.866, 7.051], [8.667, 8.73, 11.822], [1.895, 8.942, 5.959], [2.001, 5.041, 11.323], [9.952, 2.892, 6.922], [6.951, 3.549, 5.424], [3.434, 4.455, 7.333], [9.718, 8.455, 5.807], [8.378, 7.651, 6.342], [4.716, 3.355, 10.681], [1.712, 3.75, 10.333], [3.227, 8.516, 6.814], [9.775, 9.884, 12.19], [8.73, 4.679, 12.616], [1.92, -0.066, 12.677], [3.613, 6.975, 6.486], [5.698, 3.807, 13.143], [5.196, 5.676, 11.364], [6.135, 9.835, 6.416], [9.06, 5.971, 10.235], [0.512, 7.299, 9.252], [9.115, 7.293, 12.463], [0.296, 9.447, 8.014], [5.799, 5.492, 6.79], [4.886, 6.396, 16.698], [1.253, 9.569, 10.417], [0.843, 0.453, 22.361], [4.678, 9.207, 21.882], [8.493, 7.452, 20.1], [-0.525, 0.456, 23.834], [0.573, 7.386, 19.988], [8.68, 2.202, 23.461], [0.843, 7.453, 22.36], [8.68, 9.201, 23.464], [-0.005, 5.088, 18.038], [0.653, 10.649, 15.96], [0.562, 0.492, 20.289], [5.94, 9.36, 18.312], [4.723, 7.456, 23.84], [1.952, 7.675, 18.279], [7.535, 0.452, 23.889], [4.134, 5.701, 19.838], [1.955, 2.203, 22.077], [9.601, 5.624, 19.72], [8.149, 1.286, 13.993], [2.531, 5.747, 18.461], [-0.524, 7.455, 23.834], [7.535, 3.953, 23.888], [3.428, 9.201, 23.465], [6.092, 7.453, 22.366], [7.9, 5.691, 18.407], [-0.572, 5.708, 21.876], [1.824, 0.551, 18.694], [7.203, 2.203, 22.077], [3.059, 9.492, 18.088], [8.595, 8.753, 17.967], [7.049, 7.526, 18.539], [0.843, 3.953, 22.36], [4.472, 9.302, 19.753], [7.534, 7.452, 23.89], [4.724, 0.454, 23.838], [7.204, 5.704, 22.076], [8.264, 2.347, 18.27], [4.397, 2.242, 19.754], [7.206, 9.202, 22.078], [4.724, 3.954, 23.84], [3.427, 5.702, 23.466], [7.044, 3.971, 16.594], [3.215, 3.89, 19.946], [3.428, 2.201, 23.466], [7.069, 0.569, 18.505], [5.78, 7.454, 20.158], [-0.571, 9.207, 21.877], [4.677, 5.707, 21.882], [3.301, 7.633, 19.87], [-0.525, 3.954, 23.832], [2.283, 3.954, 23.888], [8.599, 8.839, 14.922], [5.762, 2.152, 18.194], [9.658, 2.236, 19.831], [5.775, 3.981, 20.084], [6.092, 0.452, 22.366], [5.843, 0.535, 20.226], [8.459, 3.936, 20.038], [3.051, 2.101, 18.134], [2.283, 0.452, 23.888], [-0.449, 9.148, 16.441], [-0.572, 2.208, 21.875], [1.956, 9.203, 22.074], [0.538, 9.373, 18.323], [8.679, 5.702, 23.462], [6.092, 3.953, 22.366], [4.677, 2.208, 21.882], [1.68, 3.913, 18.352], [1.809, 3.772, 16.329], [2.282, 7.452, 23.887], [9.67, 9.062, 19.809], [1.955, 5.703, 22.075], [5.209, 5.603, 18.124], [2.068, 5.761, 15.058], [0.519, 3.901, 20.243], [6.992, 6.003, 14.4], [7.623, 2.513, 11.975], [0.446, 2.101, 18.281], [8.557, 0.346, 19.809], [7.484, 10.399, 15.007], [7.088, 3.914, 18.433], [6.278, 7.238, 16.571], [4.64, 5.377, 15.478], [3.347, 9.554, 15.406], [4.566, 2.8, 15.744], [8.184, 0.409, 16.637], [0.62, 5.561, 11.986], [3.283, 0.489, 20.122], [9.898, 2.503, 15.985], [0.905, 7.706, 16.371], [5.693, 10.581, 15.253]]}, "run_times": ["melt and quench of 2 cells with the learned potential PET-MAD, 64 runs (163 atoms): 2,901 to 10,385 s each on 4 vCPUs (AMD EPYC, Intel Xeon).", "r²SCAN relaxation, 127 runs (163 atoms): 127 to 1,508 s each on 16 vCPUs (AMD EPYC, Intel Xeon).", "HSE06 single point, 4 runs (163 atoms): 476 to 915 s each on 16 vCPUs (AMD EPYC, Intel Xeon)."]}